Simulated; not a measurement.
{"formula": "BaSn(PO4)2", "space_group": "P-3", "property": "orbital make-up of the electronic states", "method": {"name": "r²SCAN, with Löwdin's projections of the states", "program": "our DFT code", "known_error": "In our tests on 61 crystals, our DFT code and VASP agreed within 0.05 eV on a centre and 1 point on a share nine times in ten, but another choice of orbitals often changes a share by 10 to 60% of itself, and typically moves a centre by 0.1 eV, or by 0.3 for an early metal's d and 0.7 for a metal's p."}, "notes": ["Our DFT code projects the states on free atoms' orbitals, made orthogonal by Löwdin's method, and our own script averages over energy, so counts and shares are approximate.", "A shell's centre is the mean energy of the middle 80% of its filled states, over all its element's atoms, and its marks are the means around their 10% and 90% points. Its count includes its share of the bonds, so a formally empty shell has one too.", "What a shell has below the lowest energy that is counted, as in the 2s bands of N, O and F, is left out, so its count can be short.", "Energies are from the valence-band top, and states are counted down to −12 eV, or −17 for Ba 5p and Sn 5s. A shell may have gaps between its marks, so its centre is a mean and needn't be a level. Weight in a distant band can pull a mark far out, and the centre too.", "The shares of the highest filled and the lowest empty state are means over any states that are degenerate with them. Those within 0.3 eV can differ, since a flatter band nearby can outweigh that state.", "The empty d shell of Ba is projected on for the shares, and not for the counts.", "The d shell of Ba is wide enough to take in part of the neighbours' states, so its weight in the filled states can be too high.", "These states are calculated without spin–orbit coupling, which would split Ba 5p and Sn 5p.", "The remaining notes are on the crystal's structure and ground state.", "The gap in r²SCAN is typically 20 to 30% too narrow, by our tests."], "caution": "Some of these results are doubtful; see the notes after them.", "values": {"filled_shells": {"Ba 5p": {"electrons_per_atom": 6.0, "centre_eV": -10.17, "lower_mark_eV": -10.3, "upper_mark_eV": -9.6}, "Sn 5s": {"electrons_per_atom": 0.6, "centre_eV": -8.25, "lower_mark_eV": -9.6, "upper_mark_eV": -3.4}, "Sn 5p": {"electrons_per_atom": 0.9, "centre_eV": -5.82, "lower_mark_eV": -8.1, "upper_mark_eV": -2.4}, "P 3p": {"electrons_per_atom": 1.1, "centre_eV": -4.9, "lower_mark_eV": -7.1, "upper_mark_eV": -2.5}, "O 2p": {"electrons_per_atom": 5.1, "centre_eV": -2.62, "lower_mark_eV": -6.6, "upper_mark_eV": -0.5}}, "shares_within_0.3_eV_of_the_valence_band_top_percent": {"O 2p": 96, "Ba 5d": 1, "P 3p": 1, "the rest": 2}, "shares_within_0.3_eV_of_the_conduction_band_bottom_percent": {"Sn 5s": 39, "O 2p": 17, "the rest": 43}, "shares_of_the_highest_filled_state_percent": {"O 2p": 98, "the rest": 2}, "shares_of_the_lowest_empty_state_percent": {"Sn 5s": 36, "O 2p": 14, "the rest": 50}}, "structure": {"cell": {"a": 4.916, "c": 7.842}, "sites": [["Ba", "1a", 0, 0, 0], ["Sn", "1b", 0, 0, 0.5], ["P", "2d", "1/3", "2/3", 0.2745], ["O", "2d", "1/3", "2/3", 0.0816], ["O", "6g", 0.0606, 0.3497, 0.3386]], "relaxed_in": "r²SCAN", "starting_structure": "a calculated one from the Alexandria database"}, "ground_state": {"method": "r²SCAN", "program": "our DFT code", "energy_above_hull_meV_per_atom": 0, "magnetic_order": "none"}, "notes_on_the_results": {"notes": ["The highest energy at which Ba 5p holds most of the states is −10.07 eV, and the next band begins 0.15 eV above that.", "The rest of the states lies in shells that aren't named, such as most elements' outer s, or in no orbital, as between the atoms. At the conduction-band bottom it is so large that the named shells are a poor description. Most metals' empty p shells aren't projected on, so their neighbours' counts and shares take in part of that weight."]}, "run_times": {"this_property": ["Our DFT code, r²SCAN single point with density of states, 2 runs (12 atoms, 144 k-points, 1,183-point k-mesh for the density of states): 14 s each on 16 vCPUs (AMD EPYC).", "Of these, the runs added for the analysis of the shells (methods run: r²SCAN) used 3.7 vCPU-minutes.", "Of these, the runs added for the analysis of the band edges (methods run: r²SCAN) used 3.7 vCPU-minutes.", "A calculation may also rest on runs that weren't added for it."]}}